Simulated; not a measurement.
{"what": "Modifying a surface, as before an etch: OH replaced by Cl, on GaN(0001), with OH on three in four of the top Ga atoms and H₂O on the rest", "coverage": "9 exchanges in the cell, which is 8.6 per nm², or 3/4 for each (1×1) cell of the unreconstructed face", "series": "The coverage changes, through 1, 3, 6 and 9 in the cell.", "method": "Plane-wave PAW DFT in our DFT code, with a smooth cutoff centred on 570 eV, a Γ-centred 2×2 mesh, a dipole correction, and Gaussian smearing of 0.02 eV, extrapolated to zero. Slabs and gases were relaxed in r²SCAN+rVV10. RPBE, rev-vdW-DF2 and HSE06 are single points on the r²SCAN+rVV10 structures and lattice, and of those only rev-vdW-DF2 has dispersion. The cell keeps the untreated lattice, so a modified layer can be strained. Energies have no zero-point, thermal or spin–orbit terms, and none is a barrier. Each slab's energy had a search for lower electronic states, spin-polarised ones included (a lighter one in HSE06). Each gas is the lowest of a few shapes, in each functional's own lowest spin, which needn't be the measured ground state.", "starting_surface": "Ga₄₈H₂₄N₄₈O₁₂, over 104.9 Å². The slab was cut from the bulk crystal, with 4 bilayers, and H on three in four of the back's N atoms, which fills its bands. The lowest 2 bilayers and those H are held. The top's arrangement is the lowest in DFT of several that annealing with the learned potential PET-MAD-S proposed. The slab is undoped, so the field of the crystal's spontaneous polarisation isn't screened by carriers.", "search": "Basin hopping with short anneals, on the learned potentials PET-MAD-XS and PET-MAD-S (1.6), which have no spin, tried 12,033 structures, with the added atoms on the surface, in its bonds and beneath it. From the lowest, 200 more were tried on another learned potential. The lowest structures at a neighbouring coverage (after a further search) and with other added elements were also tried here, first on a learned potential. The structure shown was missed by this coverage's own search, and found by a further search from a neighbouring coverage's lowest. The surface's own atoms could move, but none was added or lost beyond the exchange, which fixes only the net composition. A structure didn't count if a molecule had come off (but for a hydride that hydrogen bonds hold), if two like added atoms had bonded, if one lay among the held atoms, or if it stood over 6 Å above the starting top. DFT calculated 25 of them and relaxed 23, with PET-MAD-S choosing the optimiser's steps. The lowest in this cell needn't be the real surface's form, nor one that it can reach.", "known_errors": "This surface's values haven't been checked against measurements. On elemental metals, r²SCAN+rVV10 overbound 14 measured adatoms by a mean 12% of their bonds (0.41 eV), and RPBE erred by 5%. Against nine measured enthalpies of reactions among main-group gases, the bare electronic energies were off by a mean 2% (0.16 eV) in r²SCAN+rVV10, 8% in RPBE, 5% in rev-vdW-DF2 and 2% in HSE06. Against four of tungsten's fluorides, which also lack spin–orbit coupling, r²SCAN+rVV10 overbound by a mean 7% (0.9 eV). Removal energies haven't been checked against measurements, and aren't etch rates. They can jump by several eV between coverages, with how well the hole heals. Of about 1,600 whose remaining atoms another calculation also reached, a fifth were over 10% lower with the rest in its lowest known form. RPBE's removal energies can be far below the others'. In one test each on Si, TiN and HfO₂, relaxing the slabs in RPBE at its own volume raised them by 1, 5 and 19% (up to 0.65 eV), which closed under a fifth of that difference. A second search, twice as hard and from another seed, ended over 0.05 eV a cell above or below the first in 3 of 78 plain overlayers, and in 33 of 76 rebuilt layers. Those 33 differed by a median 3% of the mean reaction energy (0.04 eV), and four by over 10%. On the same structures and one k-point, VASP differed from our DFT code by a mean 0.7% in both 173 reaction energies (0.01 eV) and 100 removal energies (0.03 eV). Lower structures can still have been missed. A rebuilt layer's shift of levels depends on the structure that its search ended in, which all the methods share. In 76 such layers a second search moved it by a mean 22% (0.24 eV) in r²SCAN+rVV10, and by up to 2 eV, with a change of sign. It moved 78 plain overlayers' shifts by a mean 4%, and seven of those by 0.05 to 0.5 eV.", "lowest_structure_in_r²SCAN+rVV10": "Back bonds broken in the cell, besides those of the atoms that were exchanged: 6. Added atoms that lie beneath a neighbour: 0. Atoms other than H, N, O, S and halogens that lie over 1.2 Å from the starting places that they best match: 2 Ga (up to 5.5 Å; 2 lifted by over 1.5 Å, and at most 2.8). New bonds to the starting surface's terminal groups aren't counted, though those can take part. The starting surface had 3 H₂O more.", "reaction_energies_eV (negative is downhill)": [{"reaction": "OH(surface) + HCl(g) → Cl(surface) + H₂O(g)", "mean_from_the_starting_surface": {"r²SCAN+rVV10": -0.3, "RPBE": -0.3, "rev-vdW-DF2": -0.28, "HSE06": -0.32}, "methods_on_its_sign": "they agree", "mean_from_6_to_9_in_the_cell": {"r²SCAN+rVV10": 0.13, "RPBE": 0.2, "rev-vdW-DF2": 0.1, "HSE06": 0.18}}, {"reaction": "OH(surface) + 1/2 Cl₂(g) → Cl(surface) + 1/2 O₂(g) + 1/2 H₂(g)", "mean_from_the_starting_surface": {"r²SCAN+rVV10": 1.23, "RPBE": 1.16, "rev-vdW-DF2": 1.28, "HSE06": 1.32}, "methods_on_its_sign": "they agree"}], "taking_off_an_atom": {"about": "The energy to take one atom of the surface into the gas, alone or with ligands from within 5 Å. PET-MAD-S ranked up to 12 unlike atoms that have enough within that reach, mostly with only their own and the nearest others, and DFT relaxed what the easiest of those left behind. That had no further search, so each value is an upper bound on its reaction's energy in this cell. A lone atom was taken from a modified site. Bonds and moves are net changes, since a like atom can drop into the hole. Only these products were tried.", "from_this_surface": [{"leaves_as": "GaCl₃(g)", "its_unpaired_electrons_in_r²SCAN+rVV10": 0, "energy_eV": {"RPBE": 1.56, "rev-vdW-DF2": 3.41, "HSE06": 2.95}, "methods_on_the_sign": "they agree", "bonds_cut": {"Ga–O": 2, "Ga–Cl": 2}, "net_bonds_gained_by_the_rest": {"Ga–O": 1}, "its_ligands": "It had 2 of its 3 ligands, and took 1 from other atoms.", "atoms_tried": 9, "largest_move_of_the_rest_Å": 1.65}]}, "the_modified_layer": {"about": "All in r²SCAN+rVV10, as means over each group. For the surface's own atoms, two numbers are the values before and after the modification. Bonds are judged by distance. A back bond joins two of the starting surface's atoms, other than H and terminal groups, and counts as broken once it's 25% longer or another atom has gone into it. ICOHP (more negative for a stronger covalent bond, and not a bond energy) and the bond order ICOBI come from our DFT code's own, still provisional projection, and compare only between bonds of the same elements. Bader's charges are left out where their basins are in doubt. Löwdin's depend on the projection, and show only trends.", "added_atoms": [{"atoms": "7 Cl, bonded to 1 Ga", "height_over_those_Å": 2.13, "Bader_charge_e": -0.59, "Löwdin_charge_e": -0.23, "Cl–Ga": {"length_Å": 2.158, "range_Å": [2.1, 2.21], "ICOHP_eV": -7.05, "ICOBI": 0.89}}, {"atoms": "2 Cl, bonded to 2 Ga", "height_over_those_Å": 0.9, "Bader_charge_e": -0.57, "Löwdin_charge_e": -0.06, "Cl–Ga": {"length_Å": 2.297, "range_Å": [2.27, 2.34], "ICOHP_eV": -4.9, "ICOBI": 0.6}}], "lowest_and_highest_added_atom_over_the_starting_top_Å": [-0.19, 2.48], "mean_distance_to_the_nearest_like_added_atom_Å": {"Cl": 3.39}, "the_surface's_atoms": [{"atoms": "7 Ga, bonded to 1 Cl of the added atoms", "rise_Å": 0.04, "Bader_charge_e": [1.74, 1.67], "change_of_Löwdin_charge_e": -0.13, "back_bonds_an_atom": {"before": 3.0, "kept": 3.0}, "kept_back_bonds": {"to": "N", "length_Å": [1.939, 1.937], "ICOHP_eV": [-5.74, -5.68], "ICOBI": [0.668, 0.674]}}, {"atoms": "2 lifted Ga, bonded to 2 Cl of the added atoms", "rise_Å": 2.75, "Bader_charge_e": [1.74, 1.82], "change_of_Löwdin_charge_e": -0.01, "back_bonds_an_atom": {"before": 3.0, "kept": 0.0, "broken": 3.0}}], "broken_back_bonds_in_the_cell": 6}, "levels_eV": {"about": "The edges are the highest filled and lowest empty levels on the mesh, from the vacuum over the top face. The whole slab's are often states of its untreated back, so the upper half's take only levels with a third or more of their weight above about the starting slab's middle, and can jump by 1 eV or more as a level crosses that share. They are a thin slab's, which may be surface states, and aren't the bulk's ionisation energy or electron affinity.", "edges": {"r²SCAN+rVV10": {"before": {"whole_slab": [-6.54, -3.9], "upper_half": [-6.54, -3.06]}, "after": {"whole_slab": [-7.36, -5.05], "upper_half": [-7.36, -4.18]}}, "HSE06": {"before": {"whole_slab": [-7.14, -3.73], "upper_half": [-7.14, -2.93]}, "after": {"whole_slab": [-7.95, -4.86], "upper_half": [-7.95]}}}, "rise_of_the_vacuum_level_over_the_held_atoms'_potential": {"RPBE": 1.16, "rev-vdW-DF2": 1.1, "HSE06": 1.15}}, "other_structures": {"others_that_r²SCAN+rVV10_relaxed_to_within_0.01_to_0.2_eV_a_cell": 4, "some_with_other_sites_or_bonds (which needn't be the next lowest)": [{"r²SCAN+rVV10_energy_above_this_one_eV_a_cell": 0.14, "added_atoms": "7 Cl bonded to 1 Ga; 2 Cl bonded to 2 Ga, with at least one of those over 0.6 Å above it. Broken bonds of the surface's own: 6."}, {"r²SCAN+rVV10_energy_above_this_one_eV_a_cell": 0.3, "added_atoms": "8 Cl bonded to 1 Ga; 1 Cl bonded to 2 Ga. Broken bonds of the surface's own: 3."}, {"r²SCAN+rVV10_energy_above_this_one_eV_a_cell": 0.58, "added_atoms": "9 Cl bonded to 1 Ga. Broken bonds of the surface's own: 0."}]}, "structure": {"about": "Relaxed in r²SCAN+rVV10, in Cartesian Å, and without its 81 deepest atoms.", "cell": [[11.006, 0.0, 0.0], [-5.503, 9.531, 0.0], [0.0, 0.0, 31.0]], "added": ["Cl -1.90 3.88 16.21", "Cl 5.59 3.93 16.21", "Cl 4.74 1.59 13.63", "Cl 9.87 1.55 13.62", "Cl 7.34 6.29 13.61", "Cl 1.83 0.05 13.58", "Cl 1.80 3.55 13.57", "Cl 4.11 7.77 13.56", "Cl -0.41 7.68 13.54"], "others": ["Ga 8.91 3.54 14.15", "Ga 5.71 3.58 14.14", "H -0.86 5.57 13.59", "H 4.48 5.61 13.57", "O 7.32 3.26 13.26", "O -1.04 4.71 13.16", "O 4.67 4.74 13.15", "Ga 1.86 3.18 11.44", "Ga -3.68 9.52 11.43", "Ga -0.95 7.93 11.43", "Ga 7.30 6.35 11.40", "Ga 4.51 7.85 11.40", "Ga 7.30 3.12 11.34", "Ga -0.88 1.61 11.32", "Ga 4.64 1.58 11.30", "Ga -0.94 4.79 11.29", "Ga 4.54 4.81 11.26", "H 1.56 7.54 11.14", "H 8.31 0.13 11.07", "H 1.46 5.49 11.03", "H 1.06 9.09 10.88", "N -1.83 9.52 10.78", "N 6.39 7.95 10.78", "N 0.94 1.60 10.77", "N -1.84 3.18 10.75", "N 3.66 3.16 10.74", "N -1.86 6.38 10.74", "N 6.43 4.75 10.74", "N 6.43 1.58 10.73", "N 9.27 0.01 10.72", "N 0.88 4.71 10.69", "N 3.65 6.34 10.69", "N 0.85 8.10 10.67"]}, "run_times": ["r²SCAN+rVV10 relaxation of the starting surface in our DFT code, with other functionals' single points (132 atoms): 542 s on 16 vCPUs (AMD EPYC).", "r²SCAN+rVV10 relaxations of a gas in our DFT code, with other functionals' single points, 6 runs (2 to 4 atoms): 29 to 800 s each on 8 vCPUs (AMD EPYC).", "r²SCAN+rVV10 relaxations with the treatment undone, in our DFT code (132 atoms): 484 s on 16 vCPUs (Intel Xeon 6975P-C).", "HSE06 single points in our DFT code, from r²SCAN+rVV10's states (132 atoms): 793 s on 32 vCPUs (AMD EPYC).", "basin hopping on the learned potentials PET-MAD-XS and PET-MAD-S (1.6), 4 runs (123 atoms): 2,697 to 3,550 s each on 16 vCPUs (AMD EPYC).", "random changes to structures, with no calculation: 8 s on 4 vCPUs (Intel Xeon).", "relaxations with a learned potential, and not DFT, 5 runs (123 atoms): 2 to 21 s each on one shared H100.", "r²SCAN+rVV10 relaxations of a coverage's candidates in our DFT code, with other functionals' single points, 3 runs (123 atoms): 906 to 4,919 s each on 16 vCPUs (AMD EPYC 9755, Intel Xeon 6975P-C).", "r²SCAN+rVV10 relaxations of the surfaces that products leave behind, in our DFT code, with other functionals' single points (119 atoms): 1,004 s on 16 vCPUs (Intel Xeon 6975P-C).", "HSE06 single points in our DFT code, from r²SCAN+rVV10's states (123 atoms): 75 s on one H100."]}